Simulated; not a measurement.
{"formula": "Cs3CrO4", "space_group": "C2", "property": "refractive index and optical absorption", "method": {"name": "r²SCAN+U by independent particles, moved to HSE06's gap, without excitons, local fields, phonons or spin–orbit coupling", "program": "dft", "known_error": "We have no test on magnets, and in our tests on 54 other crystals with direct gaps over 1.2 eV, it missed the refractive index measured below the gap by 3% on average."}, "notes": ["The onsets share the error of HSE06's gap. In our tests on 44 magnetic insulators of 3d metals, HSE06 missed the measured gap, mostly an edge of absorption, by 0.7 eV on average, and was usually too wide.", "Coordinates of k are in the reciprocal axes of the conventional cell.", "The remaining notes are on the crystal's structure and ground state.", "r²SCAN+U can choose the wrong magnetic order, or give one to a crystal that really has none.", "With a U, an order of the d orbitals can distort a crystal far more than it really does."], "caution": "Some of these results are doubtful; see the notes after them.", "values": {"refractive_index_at_long_wavelengths": 1.76, "electronic_permittivity": 3.11, "refractive_index_at_589_nm": 1.81, "refractive_index_at_589_nm_by_polarisation": {"at 23° from a": 1.79, "along b": 1.81, "at 13° from c": 1.82}, "birefringence_at_long_wavelengths": 0.017, "birefringence_at_589_nm": 0.029, "abbe_number": null, "onset_of_direct_absorption_at_1_per_μm_eV": 2.47, "onset_above_band_gap_eV": 0.11, "onset_of_direct_absorption_at_10_per_μm_eV": 4.1, "direct_absorption_at_589_nm_per_μm": 0, "efficiency_of_an_ideal_solar_cell_0.5_μm_thick_by_direct_absorption_percent": 5.2}, "structure": {"cell": {"a": 10.853, "b": 6.745, "c": 6.333, "beta": 125.19}, "sites": [["Cs", "2a", 0, 0, 0], ["Cs", "4c", 0.239, 0.4921, 0.244], ["Cr", "2b", 0, 0.5378, 0.5], ["O", "4c", 0.0036, 0.6841, 0.7234], ["O", "4c", 0.1607, 0.4003, 0.6439]], "relaxed_in": "r²SCAN+U (U = 1 eV on Cr)", "starting_structure": "a calculated one from the Alexandria database"}, "ground_state": {"method": "r²SCAN+U", "program": "dft", "energy_above_hull_meV_per_atom": 33, "magnetic_order": "ferromagnetic", "kind_of_order_is_decided_in_this_method": false}, "notes_on_the_results": {"notes": ["Every transition is moved up by 1.76 eV, which makes the least direct gap 2.44 eV, as in HSE06. The band gap in HSE06 is 2.36 eV, and without phonons nothing is absorbed between the two.", "The transition across r²SCAN+U's least direct gap, at the zone-boundary point k = (1, 0, −0.5), is forbidden or nearly so: its Kane energy 2|p|²/m is under 0.01 eV. No transition at that point up to 3.0 eV higher has a mean Kane energy of 1 eV.", "Some polarisation reaches 1 per μm at 2.44 eV, and each has done so by 3.79 eV. But they don't all reach it at once until 4.09 eV.", "Up to 9 eV, the mean ε₂, smoothed by 0.1 eV, has 6 peaks, of which the lowest in energy and the most prominent are 0.27 at 2.6 eV, 1.8 at 5.1 eV, 1.5 at 6.0 eV and 2.7 at 7.0 eV.", "The mean index rises by 0.0617 from 656 to 486 nm, for an Abbe number of 13.1, which doesn't count, since the crystal absorbs at or near those wavelengths.", "Sunlight (AM1.5G) offers 8.1 mA/cm² above the band gap of 2.36 eV, of which a film 500 nm thick on a mirror, with no reflection at its front, absorbs 2.8 by direct transitions. With only the radiative loss of a perfect absorber with that gap, a film's efficiency would be 5.2%. That is as uncertain as the absorption near the edge.", "The shift exceeds the gap that it corrects, so the strength of the absorption near the edge is uncertain. Where that absorption is strong, the index is uncertain too, even at long wavelengths. In a magnet one shift for all transitions is crude, and those within an ion's own shell, which colour many such crystals, are missing.", "The remaining notes are on the crystal's structure and ground state.", "The crystal's relaxation began in space group Imm2 with 8 atoms in the primitive cell, and didn't keep that symmetry.", "The crystal lies 33 meV per atom above another structure of this formula, one built by analogy with a form of Cs₃VO₄, in space group Pnma.", "The magnetic order is undecided, since the lowest states are too close to rank with confidence.", "The gap depends on the order: in r²SCAN+U and on the same k-points, another state, with opposed spins and no net moment, has a gap that is 0.09 eV wider.", "In our tests on oxides of tetravalent or pentavalent Cr, so narrow a gap in r²SCAN with a U was typically a quarter of HSE06's. So it may be several times too narrow, though the only one that we could set against measurement was too wide."]}, "run_times": {"this_property": ["HSE06 single point with band energies (8 atoms, 45 k-points, bands at 6 k-points, spin-polarised): 18 s on 16 vCPUs (AMD EPYC 9R45).", "r²SCAN+U single point with independent-particle optics (8 atoms, 6×6×6 k-mesh, 74 bands, k·p interpolation between the k-points, spin-polarised): 32 s on 16 vCPUs (AMD EPYC).", "r²SCAN+U single point with independent-particle optics (8 atoms, 6×6×6 k-mesh, 1 k-point for the optics, 18 empty bands, spin-polarised): 30 s on 16 vCPUs (AMD EPYC).", "Together these used 21 vCPU-minutes."]}}